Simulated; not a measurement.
{"material": "amorphous Hf₀.₉Sr₀.₁O₁.₉ on 4H-SiC", "family": "amorphous insulators on GaN and silicon carbide", "design": {"channel": "4H-SiC", "host": "Hf", "guest": "Sr", "share": 0.1, "nitrogen": 0}, "what": "one periodic stack of amorphous Hf₀.₉Sr₀.₁O₁.₉ and 4H-SiC(0001), with two interfaces", "formula": "Hf29Sr3C120H24O73Si120", "method": "Quenched from the melt with the learned potential PET-MAD, and partly relaxed in r²SCAN with the channel's inner planes held. The barriers use this stack's line-up, HSE06 edges for the channel, and dielectric-dependent PBE0 edges for the vibrating glass. The channel is two mirrored halves, whose backs are capped with hydrogen and face each other across a gap.", "check_against_measurements": {"summary": "Barriers for holes were compared with 18 photoemission values from three groups, mostly of simple oxides on GaN. A change of insulator within one group's values was 0.63 eV off, against 1.03 eV for predicting no change, but among the metal oxides alone it was hardly better than predicting no change. Barriers for electrons failed the same check (1.6 eV off, no better than no change), and oxynitrides, the interface's own dipole and the other properties are unchecked.", "properties": {"barrier for holes": {"bar": "missed, with an error in a change of 0.63 eV, where 0.5 was allowed and predicting no change gives 1.03", "least_change_taken_as_resolved": "0.65 eV"}}, "failed": {"barrier for electrons": "an error in a change of 1.63 eV, against a bar of 0.50 and 1.60 for predicting no change"}}, "known_limit": "Against 12 measured cases on GaN and SiC, ten of this method's conduction edges were within about 0.8 eV, as often high as low. MgO's was about 3 eV too low, and that of an oxide of Al and Ti 1.5 eV too high. So a change in the barrier for electrons between insulators was no better than predicting none.", "caveats": ["By our own rule, a cell is partly crystallised if its cations' strongest Bragg peak is over half a perfect crystal's. Glassy ones have 0.15 to 0.4 of it, and some lie between.", "The hybrid's gaps of these glasses can miss those of real films by about 2 eV either way. Silica's is 9.9 eV against a measured 8.9 (Afanas'ev and Stesmans, 2000), and MgO's barriers on GaN are 2.3 eV for holes and 0.1 for electrons, against a measured 1.2 and 2.8 (Supardan and colleagues, 2019)."], "against_photoemission": "This very pair wasn't compared. In the check's HfO₂ on 4H-SiC, the insulator's conduction edge over the channel's valence edge is 0.23 eV above one group's measured value, and the barrier for holes is 0.57 eV above one group's measured value. This design may miss by another amount.", "quench_ps": 13.8, "partly_crystallised": false, "strongest_bragg_peak_of_the_cations": 0.223, "barriers_ev": {"electrons": 0.656, "holes": 2.34}, "r2scan_gap_at_one_k_point_ev": 2.953, "largest_force_left_ev_angstrom": 0.068, "structure_from_learned_potential": {"lattice_angstrom": [[9.228, 5.328, 0.0], [-9.228, 5.328, 0.0], [0.0, 0.0, 44.303]], "sites_fractional": [["Si", 0.9965, 0.5067, 0.6184], ["Si", 0.166, 0.8353, 0.6187], ["Si", 0.9974, 0.005, 0.6179], ["Si", 0.1649, 0.3361, 0.6181], ["Si", 0.3302, 0.6675, 0.6174], ["Si", 0.3332, 0.1696, 0.618], ["Si", 0.4956, 0.4992, 0.6195], ["Si", 0.6633, 0.836, 0.6177], ["Si", 0.5033, 0.0039, 0.6196], ["Si", 0.6673, 0.3367, 0.6187], ["Si", 0.8299, 0.6713, 0.6195], ["Si", 0.8359, 0.1747, 0.6197], ["C", 0.164, 0.6698, 0.6038], ["C", 0.3339, 0.0019, 0.6053], ["C", 0.166, 0.1686, 0.6041], ["C", 0.3323, 0.5012, 0.6042], ["C", 0.4976, 0.8358, 0.6043], ["C", 0.4999, 0.3349, 0.6047], ["C", 0.6632, 0.6674, 0.6049], ["C", 0.832, 0.0054, 0.6045], ["C", 0.6683, 0.1708, 0.6048], ["C", 0.8302, 0.5049, 0.6045], ["C", 0.9985, 0.8365, 0.6052], ["C", 0.9993, 0.3395, 0.6046], ["Si", 0.1659, 0.6671, 0.5615], ["Si", 0.3336, 0.0001, 0.5621], ["Si", 0.1665, 0.1669, 0.5616], ["Si", 0.3333, 0.5001, 0.5618], ["Si", 0.4996, 0.834, 0.5618], ["Si", 0.5001, 0.3336, 0.5619], ["Si", 0.6659, 0.6663, 0.5621], ["Si", 0.8332, 0.0014, 0.5618], ["Si", 0.6672, 0.1674, 0.5621], ["Si", 0.8326, 0.5009, 0.5618], ["Si", 0.9996, 0.8336, 0.562], ["Si", 0.9996, 0.3344, 0.5619], ["C", 0.1667, 0.5, 0.5476], ["C", 0.3333, 0.8333, 0.5476], ["C", 0.1667, 1.0, 0.5476], ["C", 0.3333, 0.3333, 0.5476], ["C", 0.5, 0.6667, 0.5476], ["C", 0.5, 0.1667, 0.5476], ["C", 0.6667, 0.5, 0.5476], ["C", 0.8333, 0.8333, 0.5476], ["C", 0.6667, 1.0, 0.5476], ["C", 0.8333, 0.3333, 0.5476], ["C", 0.0, 0.6667, 0.5476], ["C", 0.0, 0.1667, 0.5476], ["Si", 0.1667, 0.5, 0.5049], ["Si", 0.3333, 0.8333, 0.5049], ["Si", 0.1667, 1.0, 0.5049], ["Si", 0.3333, 0.3333, 0.5049], ["Si", 0.5, 0.6667, 0.5049], ["Si", 0.5, 0.1667, 0.5049], ["Si", 0.6667, 0.5, 0.5049], ["Si", 0.8333, 0.8333, 0.5049], ["Si", 0.6667, 1.0, 0.5049], ["Si", 0.8333, 0.3333, 0.5049], ["Si", 0.0, 0.6667, 0.5049], ["Si", 0.0, 0.1667, 0.5049], ["C", 0.1667, 0.6667, 0.4907], ["C", 0.3333, 0.0, 0.4907], ["C", 0.1667, 0.1667, 0.4907], ["C", 0.3333, 0.5, 0.4907], ["C", 0.5, 0.8333, 0.4907], ["C", 0.5, 0.3333, 0.4907], ["C", 0.6667, 0.6667, 0.4907], ["C", 0.8333, 0.0, 0.4907], ["C", 0.6667, 0.1667, 0.4907], ["C", 0.8333, 0.5, 0.4907], ["C", 0.0, 0.8333, 0.4907], ["C", 0.0, 0.3333, 0.4907], ["Si", 0.1667, 0.6667, 0.4481], ["Si", 0.3333, 0.0, 0.4481], ["Si", 0.1667, 0.1667, 0.4481], ["Si", 0.3333, 0.5, 0.4481], ["Si", 0.5, 0.8333, 0.4481], ["Si", 0.5, 0.3333, 0.4481], ["Si", 0.6667, 0.6667, 0.4481], ["Si", 0.8333, 0.0, 0.4481], ["Si", 0.6667, 0.1667, 0.4481], ["Si", 0.8333, 0.5, 0.4481], ["Si", 0.0, 0.8333, 0.4481], ["Si", 0.0, 0.3333, 0.4481], ["C", 1.0, 0.5, 0.434], ["C", 0.1667, 0.8333, 0.434], ["C", 0.0, 0.0, 0.434], ["C", 0.1667, 0.3333, 0.434], ["C", 0.3333, 0.6667, 0.434], ["C", 0.3333, 0.1667, 0.434], ["C", 0.5, 0.5, 0.434], ["C", 0.6667, 0.8333, 0.434], ["C", 0.5, 1.0, 0.434], ["C", 0.6667, 0.3333, 0.434], ["C", 0.8333, 0.6667, 0.434], ["C", 0.8333, 0.1667, 0.434], ["Si", 1.0, 0.5, 0.3912], ["Si", 0.1667, 0.8333, 0.3912], ["Si", 0.0, 0.0, 0.3912], ["Si", 0.1667, 0.3333, 0.3912], ["Si", 0.3333, 0.6667, 0.3912], ["Si", 0.3333, 0.1667, 0.3912], ["Si", 0.5, 0.5, 0.3912], ["Si", 0.6667, 0.8333, 0.3912], ["Si", 0.5, 1.0, 0.3912], ["Si", 0.6667, 0.3333, 0.3912], ["Si", 0.8333, 0.6667, 0.3912], ["Si", 0.8333, 0.1667, 0.3912], ["C", 0.1667, 0.6667, 0.377], ["C", 0.3333, 0.0, 0.377], ["C", 0.1667, 0.1667, 0.377], ["C", 0.3333, 0.5, 0.377], ["C", 0.5, 0.8333, 0.377], ["C", 0.5, 0.3333, 0.377], ["C", 0.6667, 0.6667, 0.377], ["C", 0.8333, 0.0, 0.377], ["C", 0.6667, 0.1667, 0.377], ["C", 0.8333, 0.5, 0.377], ["C", 0.0, 0.8333, 0.377], ["C", 0.0, 0.3333, 0.377], ["H", 0.1667, 0.6667, 0.3528], ["H", 0.3333, 0.0, 0.3528], ["H", 0.1667, 0.1667, 0.3528], ["H", 0.3333, 0.5, 0.3528], ["H", 0.5, 0.8333, 0.3528], ["H", 0.5, 0.3333, 0.3528], ["H", 0.6667, 0.6667, 0.3528], ["H", 0.8333, 0.0, 0.3528], ["H", 0.6667, 0.1667, 0.3528], ["H", 0.8333, 0.5, 0.3528], ["H", 0.0, 0.8333, 0.3528], ["H", 0.0, 0.3333, 0.3528], ["Si", 0.0023, 0.5021, 0.0001], ["Si", 0.1692, 0.8358, 0.9998], ["Si", 0.0025, 0.0014, 0.9996], ["Si", 0.1675, 0.3339, 0.9989], ["Si", 0.3351, 0.6677, 0.9998], ["Si", 0.3342, 0.1661, 0.0007], ["Si", 0.4977, 0.4984, 0.9998], ["Si", 0.6707, 0.8382, 0.9982], ["Si", 0.5013, 0.002, 0.0007], ["Si", 0.6685, 0.3365, 0.9998], ["Si", 0.8349, 0.67, 0.9995], ["Si", 0.8337, 0.169, 0.9996], ["C", 0.1689, 0.6685, 0.0141], ["C", 0.3351, 0.0008, 0.0145], ["C", 0.1674, 0.1675, 0.014], ["C", 0.3333, 0.5008, 0.0137], ["C", 0.5033, 0.835, 0.0135], ["C", 0.5008, 0.3343, 0.0144], ["C", 0.6662, 0.6686, 0.0127], ["C", 0.8352, 0.0019, 0.0136], ["C", 0.6672, 0.169, 0.014], ["C", 0.8354, 0.5035, 0.0138], ["C", 0.0015, 0.8342, 0.0137], ["C", 0.0012, 0.3343, 0.0134], ["Si", 0.167, 0.6669, 0.0567], ["Si", 0.3336, 0.0001, 0.057], ["Si", 0.1665, 0.1668, 0.0566], ["Si", 0.3332, 0.5, 0.0566], ["Si", 0.5009, 0.8335, 0.0566], ["Si", 0.5001, 0.3335, 0.0569], ["Si", 0.6665, 0.6673, 0.0563], ["Si", 0.8335, 0.0002, 0.0565], ["Si", 0.6666, 0.1672, 0.0567], ["Si", 0.8337, 0.5008, 0.0566], ["Si", 0.0002, 0.8333, 0.0566], ["Si", 0.0003, 0.3333, 0.0564], ["C", 0.1667, 0.5, 0.0709], ["C", 0.3333, 0.8333, 0.0709], ["C", 0.1667, 1.0, 0.0709], ["C", 0.3333, 0.3333, 0.0709], ["C", 0.5, 0.6667, 0.0709], ["C", 0.5, 0.1667, 0.0709], ["C", 0.6667, 0.5, 0.0709], ["C", 0.8333, 0.8333, 0.0709], ["C", 0.6667, 1.0, 0.0709], ["C", 0.8333, 0.3333, 0.0709], ["C", 0.0, 0.6667, 0.0709], ["C", 0.0, 0.1667, 0.0709], ["Si", 0.1667, 0.5, 0.1137], ["Si", 0.3333, 0.8333, 0.1137], ["Si", 0.1667, 1.0, 0.1137], ["Si", 0.3333, 0.3333, 0.1137], ["Si", 0.5, 0.6667, 0.1137], ["Si", 0.5, 0.1667, 0.1137], ["Si", 0.6667, 0.5, 0.1137], ["Si", 0.8333, 0.8333, 0.1137], ["Si", 0.6667, 1.0, 0.1137], ["Si", 0.8333, 0.3333, 0.1137], ["Si", 0.0, 0.6667, 0.1137], ["Si", 0.0, 0.1667, 0.1137], ["C", 0.1667, 0.6667, 0.1279], ["C", 0.3333, 0.0, 0.1279], ["C", 0.1667, 0.1667, 0.1279], ["C", 0.3333, 0.5, 0.1279], ["C", 0.5, 0.8333, 0.1279], ["C", 0.5, 0.3333, 0.1279], ["C", 0.6667, 0.6667, 0.1279], ["C", 0.8333, 0.0, 0.1279], ["C", 0.6667, 0.1667, 0.1279], ["C", 0.8333, 0.5, 0.1279], ["C", 0.0, 0.8333, 0.1279], ["C", 0.0, 0.3333, 0.1279], ["Si", 0.1667, 0.6667, 0.1705], ["Si", 0.3333, 0.0, 0.1705], ["Si", 0.1667, 0.1667, 0.1705], ["Si", 0.3333, 0.5, 0.1705], ["Si", 0.5, 0.8333, 0.1705], ["Si", 0.5, 0.3333, 0.1705], ["Si", 0.6667, 0.6667, 0.1705], ["Si", 0.8333, 0.0, 0.1705], ["Si", 0.6667, 0.1667, 0.1705], ["Si", 0.8333, 0.5, 0.1705], ["Si", 0.0, 0.8333, 0.1705], ["Si", 0.0, 0.3333, 0.1705], ["C", 1.0, 0.5, 0.1846], ["C", 0.1667, 0.8333, 0.1846], ["C", 0.0, 0.0, 0.1846], ["C", 0.1667, 0.3333, 0.1846], ["C", 0.3333, 0.6667, 0.1846], ["C", 0.3333, 0.1667, 0.1846], ["C", 0.5, 0.5, 0.1846], ["C", 0.6667, 0.8333, 0.1846], ["C", 0.5, 1.0, 0.1846], ["C", 0.6667, 0.3333, 0.1846], ["C", 0.8333, 0.6667, 0.1846], ["C", 0.8333, 0.1667, 0.1846], ["Si", 1.0, 0.5, 0.2273], ["Si", 0.1667, 0.8333, 0.2273], ["Si", 0.0, 0.0, 0.2273], ["Si", 0.1667, 0.3333, 0.2273], ["Si", 0.3333, 0.6667, 0.2273], ["Si", 0.3333, 0.1667, 0.2273], ["Si", 0.5, 0.5, 0.2273], ["Si", 0.6667, 0.8333, 0.2273], ["Si", 0.5, 1.0, 0.2273], ["Si", 0.6667, 0.3333, 0.2273], ["Si", 0.8333, 0.6667, 0.2273], ["Si", 0.8333, 0.1667, 0.2273], ["C", 0.1667, 0.6667, 0.2416], ["C", 0.3333, 0.0, 0.2416], ["C", 0.1667, 0.1667, 0.2416], ["C", 0.3333, 0.5, 0.2416], ["C", 0.5, 0.8333, 0.2416], ["C", 0.5, 0.3333, 0.2416], ["C", 0.6667, 0.6667, 0.2416], ["C", 0.8333, 0.0, 0.2416], ["C", 0.6667, 0.1667, 0.2416], ["C", 0.8333, 0.5, 0.2416], ["C", 0.0, 0.8333, 0.2416], ["C", 0.0, 0.3333, 0.2416], ["H", 0.1667, 0.6667, 0.2657], ["H", 0.3333, 0.0, 0.2657], ["H", 0.1667, 0.1667, 0.2657], ["H", 0.3333, 0.5, 0.2657], ["H", 0.5, 0.8333, 0.2657], ["H", 0.5, 0.3333, 0.2657], ["H", 0.6667, 0.6667, 0.2657], ["H", 0.8333, 0.0, 0.2657], ["H", 0.6667, 0.1667, 0.2657], ["H", 0.8333, 0.5, 0.2657], ["H", 0.0, 0.8333, 0.2657], ["H", 0.0, 0.3333, 0.2657], ["O", 0.9901, 0.6136, 0.7141], ["Hf", 0.5449, 0.4532, 0.8227], ["Hf", 0.8958, 0.1903, 0.8824], ["O", 0.6728, 0.3512, 0.9631], ["Hf", 0.2289, 0.2762, 0.7577], ["O", 0.6683, 0.8384, 0.6541], ["O", 0.5907, 0.0378, 0.7287], ["O", 0.5234, 0.0442, 0.8301], ["O", 0.3605, 0.3677, 0.797], ["Sr", 0.4733, 0.8047, 0.8478], ["O", 0.2539, 0.0987, 0.7677], ["O", 0.0063, 0.5038, 0.9633], ["O", 0.2692, 0.9716, 0.7144], ["O", 0.882, 0.406, 0.7856], ["Sr", 0.5189, 0.1762, 0.8799], ["Hf", 0.3002, 0.2832, 0.9358], ["O", 0.533, 0.1971, 0.782], ["Hf", 0.9807, 0.4315, 0.7427], ["O", 0.1963, 0.5341, 0.8234], ["O", 0.6786, 0.7689, 0.7215], ["O", 0.8458, 0.19, 0.6573], ["Hf", 0.7179, 0.9598, 0.7483], ["O", 0.2348, 0.8118, 0.8218], ["Hf", 0.1781, 0.6567, 0.6839], ["O", 0.8174, 0.3346, 0.7102], ["O", 0.9876, 0.5273, 0.6552], ["O", 0.6867, 0.856, 0.9595], ["O", 0.1303, 0.6133, 0.766], ["O", 0.9479, 0.707, 0.7953], ["Hf", 0.0591, 0.6151, 0.8131], ["O", 0.9784, 0.9365, 0.8306], ["Hf", 0.2199, 0.3697, 0.8291], ["O", 0.9929, 0.0057, 0.6555], ["O", 0.3334, 0.7517, 0.7137], ["O", 0.2018, 0.2061, 0.7041], ["O", 0.1841, 0.8443, 0.963], ["Hf", 0.8083, 0.7725, 0.8063], ["O", 0.8198, 0.499, 0.9071], ["O", 0.9847, 0.8515, 0.8935], ["O", 0.7161, 0.8873, 0.8263], ["O", 0.294, 0.0988, 0.8456], ["Hf", 0.3494, 0.017, 0.8088], ["Hf", 0.6665, 0.1402, 0.688], ["O", 0.4863, 0.3498, 0.911], ["Hf", 0.6693, 0.0271, 0.9339], ["O", 0.9964, 0.9891, 0.9627], ["Hf", 0.0039, 0.5043, 0.92], ["Hf", 0.6531, 0.4898, 0.9358], ["O", 0.3417, 0.5208, 0.7496], ["O", 0.1112, 0.4593, 0.7016], ["O", 0.9843, 0.8845, 0.7063], ["O", 0.3554, 0.9138, 0.7682], ["Hf", 0.3179, 0.8132, 0.9371], ["O", 0.4829, 0.4781, 0.6561], ["Hf", 0.5524, 0.5783, 0.7446], ["Hf", 0.8956, 0.0765, 0.8132], ["O", 0.1788, 0.3334, 0.9621], ["Hf", 0.85, 0.6523, 0.876], ["O", 0.8264, 0.6775, 0.6575], ["Hf", 0.3436, 0.721, 0.7553], ["Hf", 0.8055, 0.8538, 0.6854], ["O", 0.6488, 0.5146, 0.7069], ["Hf", 0.1099, 0.0334, 0.8669], ["O", 0.3129, 0.6613, 0.6536], ["O", 0.4818, 0.9165, 0.9059], ["O", 0.1534, 0.3241, 0.6543], ["O", 0.4909, 0.4841, 0.9623], ["O", 0.5005, 0.9928, 0.9629], ["O", 0.0561, 0.1869, 0.8532], ["O", 0.7137, 0.6717, 0.9086], ["O", 0.0386, 0.2749, 0.7401], ["O", 0.8268, 0.0469, 0.705], ["Hf", 0.0341, 0.2485, 0.6912], ["O", 0.0458, 0.3698, 0.8986], ["O", 0.3303, 0.1692, 0.6556], ["O", 0.6781, 0.3428, 0.6564], ["O", 0.869, 0.9324, 0.7738], ["O", 0.7314, 0.1896, 0.9036], ["O", 0.1668, 0.6875, 0.9081], ["O", 0.1755, 0.1516, 0.9042], ["O", 0.8288, 0.1985, 0.8399], ["Hf", 0.1641, 0.0021, 0.6829], ["O", 0.7156, 0.6337, 0.8426], ["O", 0.3397, 0.6768, 0.9626], ["O", 0.824, 0.0017, 0.9071], ["O", 0.5496, 0.7808, 0.767], ["O", 0.09, 0.2324, 0.795], ["O", 0.4096, 0.4662, 0.8512], ["O", 0.6421, 0.5844, 0.7845], ["O", 0.4314, 0.3495, 0.7361], ["O", 0.3317, 0.1632, 0.9637], ["O", 0.6329, 0.3401, 0.8364], ["Hf", 0.8575, 0.8559, 0.9325], ["O", 0.5253, 0.018, 0.6561], ["Sr", 0.0725, 0.8356, 0.7511], ["Hf", 0.4462, 0.3359, 0.6892], ["Hf", 0.4336, 0.1031, 0.742], ["O", 0.1665, 0.8359, 0.6567], ["O", 0.817, 0.1625, 0.963], ["O", 0.7631, 0.1059, 0.7825], ["Hf", 0.707, 0.2381, 0.8073], ["Hf", 0.8165, 0.511, 0.6864], ["O", 0.524, 0.2078, 0.702], ["O", 0.9645, 0.5872, 0.8529], ["O", 0.8242, 0.677, 0.9618]]}, "structure_after_r2scan": {"lattice_angstrom": [[9.228, 5.328, 0.0], [-9.228, 5.328, 0.0], [0.0, 0.0, 44.303]], "sites_fractional": [["Si", 0.9991, 0.5047, 0.6186], ["Si", 0.1641, 0.832, 0.6185], ["Si", 0.9969, 0.9995, 0.618], ["Si", 0.1641, 0.3329, 0.6187], ["Si", 0.3295, 0.6667, 0.6185], ["Si", 0.3312, 0.1657, 0.6187], ["Si", 0.4963, 0.4985, 0.6194], ["Si", 0.6628, 0.8335, 0.6176], ["Si", 0.5016, 0.0005, 0.6195], ["Si", 0.6639, 0.3333, 0.6188], ["Si", 0.8294, 0.6674, 0.619], ["Si", 0.8344, 0.1705, 0.6195], ["C", 0.1644, 0.6676, 0.6038], ["C", 0.3329, 0.9997, 0.6054], ["C", 0.165, 0.1658, 0.6046], ["C", 0.3315, 0.5, 0.605], ["C", 0.4969, 0.8333, 0.6044], ["C", 0.4977, 0.3321, 0.6048], ["C", 0.6635, 0.6658, 0.6047], ["C", 0.832, 0.0025, 0.6046], ["C", 0.667, 0.1685, 0.6051], ["C", 0.8301, 0.5007, 0.6051], ["C", 0.9972, 0.8327, 0.6046], ["C", 0.999, 0.3366, 0.6049], ["Si", 0.1662, 0.6667, 0.5616], ["Si", 0.3334, 0.9998, 0.5622], ["Si", 0.1665, 0.1663, 0.5619], ["Si", 0.3331, 0.5, 0.5621], ["Si", 0.4992, 0.8332, 0.5619], ["Si", 0.4995, 0.3329, 0.562], ["Si", 0.6659, 0.6661, 0.562], ["Si", 0.8333, 0.0009, 0.5619], ["Si", 0.6669, 0.1671, 0.5621], ["Si", 0.8326, 0.5001, 0.562], ["Si", 0.9993, 0.8329, 0.5619], ["Si", 0.9997, 0.334, 0.5621], ["C", 0.1667, 0.5, 0.5476], ["C", 0.3333, 0.8333, 0.5476], ["C", 0.1667, 1.0, 0.5476], ["C", 0.3333, 0.3333, 0.5476], ["C", 0.5, 0.6667, 0.5476], ["C", 0.5, 0.1667, 0.5476], ["C", 0.6667, 0.5, 0.5476], ["C", 0.8333, 0.8333, 0.5476], ["C", 0.6667, 1.0, 0.5476], ["C", 0.8333, 0.3333, 0.5476], ["C", 0.0, 0.6667, 0.5476], ["C", 0.0, 0.1667, 0.5476], ["Si", 0.1667, 0.5, 0.5049], ["Si", 0.3333, 0.8333, 0.5049], ["Si", 0.1667, 1.0, 0.5049], ["Si", 0.3333, 0.3333, 0.5049], ["Si", 0.5, 0.6667, 0.5049], ["Si", 0.5, 0.1667, 0.5049], ["Si", 0.6667, 0.5, 0.5049], ["Si", 0.8333, 0.8333, 0.5049], ["Si", 0.6667, 1.0, 0.5049], ["Si", 0.8333, 0.3333, 0.5049], ["Si", 0.0, 0.6667, 0.5049], ["Si", 0.0, 0.1667, 0.5049], ["C", 0.1667, 0.6667, 0.4907], ["C", 0.3333, 0.0, 0.4907], ["C", 0.1667, 0.1667, 0.4907], ["C", 0.3333, 0.5, 0.4907], ["C", 0.5, 0.8333, 0.4907], ["C", 0.5, 0.3333, 0.4907], ["C", 0.6667, 0.6667, 0.4907], ["C", 0.8333, 0.0, 0.4907], ["C", 0.6667, 0.1667, 0.4907], ["C", 0.8333, 0.5, 0.4907], ["C", 0.0, 0.8333, 0.4907], ["C", 0.0, 0.3333, 0.4907], ["Si", 0.1667, 0.6667, 0.4481], ["Si", 0.3333, 0.0, 0.4481], ["Si", 0.1667, 0.1667, 0.4481], ["Si", 0.3333, 0.5, 0.4481], ["Si", 0.5, 0.8333, 0.4481], ["Si", 0.5, 0.3333, 0.4481], ["Si", 0.6667, 0.6667, 0.4481], ["Si", 0.8333, 0.0, 0.4481], ["Si", 0.6667, 0.1667, 0.4481], ["Si", 0.8333, 0.5, 0.4481], ["Si", 0.0, 0.8333, 0.4481], ["Si", 0.0, 0.3333, 0.4481], ["C", 1.0, 0.5, 0.434], ["C", 0.1667, 0.8333, 0.434], ["C", 0.0, 0.0, 0.434], ["C", 0.1667, 0.3333, 0.434], ["C", 0.3333, 0.6667, 0.434], ["C", 0.3333, 0.1667, 0.434], ["C", 0.5, 0.5, 0.434], ["C", 0.6667, 0.8333, 0.434], ["C", 0.5, 1.0, 0.434], ["C", 0.6667, 0.3333, 0.434], ["C", 0.8333, 0.6667, 0.434], ["C", 0.8333, 0.1667, 0.434], ["Si", 1.0, 0.5, 0.3912], ["Si", 0.1667, 0.8333, 0.3912], ["Si", 0.0, 0.0, 0.3912], ["Si", 0.1667, 0.3333, 0.3912], ["Si", 0.3333, 0.6667, 0.3912], ["Si", 0.3333, 0.1667, 0.3912], ["Si", 0.5, 0.5, 0.3912], ["Si", 0.6667, 0.8333, 0.3912], ["Si", 0.5, 1.0, 0.3912], ["Si", 0.6667, 0.3333, 0.3912], ["Si", 0.8333, 0.6667, 0.3912], ["Si", 0.8333, 0.1667, 0.3912], ["C", 0.1667, 0.6667, 0.377], ["C", 0.3333, 0.0, 0.377], ["C", 0.1667, 0.1667, 0.377], ["C", 0.3333, 0.5, 0.377], ["C", 0.5, 0.8333, 0.377], ["C", 0.5, 0.3333, 0.377], ["C", 0.6667, 0.6667, 0.377], ["C", 0.8333, 0.0, 0.377], ["C", 0.6667, 0.1667, 0.377], ["C", 0.8333, 0.5, 0.377], ["C", 0.0, 0.8333, 0.377], ["C", 0.0, 0.3333, 0.377], ["H", 0.1667, 0.6667, 0.3528], ["H", 0.3333, 0.0, 0.3528], ["H", 0.1667, 0.1667, 0.3528], ["H", 0.3333, 0.5, 0.3528], ["H", 0.5, 0.8333, 0.3528], ["H", 0.5, 0.3333, 0.3528], ["H", 0.6667, 0.6667, 0.3528], ["H", 0.8333, 0.0, 0.3528], ["H", 0.6667, 0.1667, 0.3528], ["H", 0.8333, 0.5, 0.3528], ["H", 0.0, 0.8333, 0.3528], ["H", 0.0, 0.3333, 0.3528], ["Si", 0.0026, 0.499, 0.9995], ["Si", 0.1696, 0.8329, 0.9998], ["Si", 0.0026, 0.9995, 1.0], ["Si", 0.1689, 0.3314, 0.9987], ["Si", 0.3357, 0.6649, 0.0004], ["Si", 0.3348, 0.164, 0.0011], ["Si", 0.4986, 0.4959, 0.9995], ["Si", 0.6706, 0.8353, 0.9988], ["Si", 0.5015, 0.9993, 0.0005], ["Si", 0.6686, 0.3337, 1.0], ["Si", 0.8346, 0.6668, 0.0002], ["Si", 0.8337, 0.1665, 0.9997], ["C", 0.1686, 0.6656, 0.014], ["C", 0.3353, 0.9986, 0.0144], ["C", 0.168, 0.1656, 0.0141], ["C", 0.3342, 0.4982, 0.0137], ["C", 0.5033, 0.8329, 0.0137], ["C", 0.5012, 0.3323, 0.0144], ["C", 0.6662, 0.666, 0.013], ["C", 0.8354, 0.0002, 0.0138], ["C", 0.6673, 0.1666, 0.014], ["C", 0.8362, 0.5009, 0.0137], ["C", 0.002, 0.8322, 0.0138], ["C", 0.002, 0.332, 0.0131], ["Si", 0.1667, 0.6663, 0.0566], ["Si", 0.3337, 0.9997, 0.0569], ["Si", 0.1665, 0.1665, 0.0566], ["Si", 0.3333, 0.4994, 0.0565], ["Si", 0.501, 0.8333, 0.0566], ["Si", 0.5001, 0.3332, 0.0568], ["Si", 0.6661, 0.6666, 0.0564], ["Si", 0.8335, 0.9999, 0.0565], ["Si", 0.6665, 0.1666, 0.0567], ["Si", 0.834, 0.5003, 0.0566], ["Si", 0.0004, 0.8329, 0.0566], ["Si", 0.0005, 0.3329, 0.0563], ["C", 0.1667, 0.5, 0.0709], ["C", 0.3333, 0.8333, 0.0709], ["C", 0.1667, 1.0, 0.0709], ["C", 0.3333, 0.3333, 0.0709], ["C", 0.5, 0.6667, 0.0709], ["C", 0.5, 0.1667, 0.0709], ["C", 0.6667, 0.5, 0.0709], ["C", 0.8333, 0.8333, 0.0709], ["C", 0.6667, 1.0, 0.0709], ["C", 0.8333, 0.3333, 0.0709], ["C", 0.0, 0.6667, 0.0709], ["C", 0.0, 0.1667, 0.0709], ["Si", 0.1667, 0.5, 0.1137], ["Si", 0.3333, 0.8333, 0.1137], ["Si", 0.1667, 1.0, 0.1137], ["Si", 0.3333, 0.3333, 0.1137], ["Si", 0.5, 0.6667, 0.1137], ["Si", 0.5, 0.1667, 0.1137], ["Si", 0.6667, 0.5, 0.1137], ["Si", 0.8333, 0.8333, 0.1137], ["Si", 0.6667, 1.0, 0.1137], ["Si", 0.8333, 0.3333, 0.1137], ["Si", 0.0, 0.6667, 0.1137], ["Si", 0.0, 0.1667, 0.1137], ["C", 0.1667, 0.6667, 0.1279], ["C", 0.3333, 0.0, 0.1279], ["C", 0.1667, 0.1667, 0.1279], ["C", 0.3333, 0.5, 0.1279], ["C", 0.5, 0.8333, 0.1279], ["C", 0.5, 0.3333, 0.1279], ["C", 0.6667, 0.6667, 0.1279], ["C", 0.8333, 0.0, 0.1279], ["C", 0.6667, 0.1667, 0.1279], ["C", 0.8333, 0.5, 0.1279], ["C", 0.0, 0.8333, 0.1279], ["C", 0.0, 0.3333, 0.1279], ["Si", 0.1667, 0.6667, 0.1705], ["Si", 0.3333, 0.0, 0.1705], ["Si", 0.1667, 0.1667, 0.1705], ["Si", 0.3333, 0.5, 0.1705], ["Si", 0.5, 0.8333, 0.1705], ["Si", 0.5, 0.3333, 0.1705], ["Si", 0.6667, 0.6667, 0.1705], ["Si", 0.8333, 0.0, 0.1705], ["Si", 0.6667, 0.1667, 0.1705], ["Si", 0.8333, 0.5, 0.1705], ["Si", 0.0, 0.8333, 0.1705], ["Si", 0.0, 0.3333, 0.1705], ["C", 1.0, 0.5, 0.1846], ["C", 0.1667, 0.8333, 0.1846], ["C", 0.0, 0.0, 0.1846], ["C", 0.1667, 0.3333, 0.1846], ["C", 0.3333, 0.6667, 0.1846], ["C", 0.3333, 0.1667, 0.1846], ["C", 0.5, 0.5, 0.1846], ["C", 0.6667, 0.8333, 0.1846], ["C", 0.5, 1.0, 0.1846], ["C", 0.6667, 0.3333, 0.1846], ["C", 0.8333, 0.6667, 0.1846], ["C", 0.8333, 0.1667, 0.1846], ["Si", 1.0, 0.5, 0.2273], ["Si", 0.1667, 0.8333, 0.2273], ["Si", 0.0, 0.0, 0.2273], ["Si", 0.1667, 0.3333, 0.2273], ["Si", 0.3333, 0.6667, 0.2273], ["Si", 0.3333, 0.1667, 0.2273], ["Si", 0.5, 0.5, 0.2273], ["Si", 0.6667, 0.8333, 0.2273], ["Si", 0.5, 1.0, 0.2273], ["Si", 0.6667, 0.3333, 0.2273], ["Si", 0.8333, 0.6667, 0.2273], ["Si", 0.8333, 0.1667, 0.2273], ["C", 0.1667, 0.6667, 0.2416], ["C", 0.3333, 0.0, 0.2416], ["C", 0.1667, 0.1667, 0.2416], ["C", 0.3333, 0.5, 0.2416], ["C", 0.5, 0.8333, 0.2416], ["C", 0.5, 0.3333, 0.2416], ["C", 0.6667, 0.6667, 0.2416], ["C", 0.8333, 0.0, 0.2416], ["C", 0.6667, 0.1667, 0.2416], ["C", 0.8333, 0.5, 0.2416], ["C", 0.0, 0.8333, 0.2416], ["C", 0.0, 0.3333, 0.2416], ["H", 0.1667, 0.6667, 0.2657], ["H", 0.3333, 0.0, 0.2657], ["H", 0.1667, 0.1667, 0.2657], ["H", 0.3333, 0.5, 0.2657], ["H", 0.5, 0.8333, 0.2657], ["H", 0.5, 0.3333, 0.2657], ["H", 0.6667, 0.6667, 0.2657], ["H", 0.8333, 0.0, 0.2657], ["H", 0.6667, 0.1667, 0.2657], ["H", 0.8333, 0.5, 0.2657], ["H", 0.0, 0.8333, 0.2657], ["H", 0.0, 0.3333, 0.2657], ["O", 0.9883, 0.6002, 0.7158], ["Hf", 0.5315, 0.4173, 0.8209], ["Hf", 0.8892, 0.1656, 0.8802], ["O", 0.6731, 0.3459, 0.9634], ["Hf", 0.2165, 0.2526, 0.7525], ["O", 0.6674, 0.835, 0.6541], ["O", 0.5795, 0.9968, 0.7286], ["O", 0.5306, 0.9979, 0.8338], ["O", 0.3521, 0.3124, 0.7952], ["Sr", 0.5019, 0.7749, 0.8573], ["O", 0.2485, 0.0804, 0.7531], ["O", 0.0065, 0.4967, 0.9626], ["O", 0.252, 0.9001, 0.7099], ["O", 0.8535, 0.3722, 0.7842], ["Sr", 0.508, 0.1537, 0.8817], ["Hf", 0.3078, 0.28, 0.9357], ["O", 0.5068, 0.1275, 0.7827], ["Hf", 0.9687, 0.413, 0.7426], ["O", 0.1333, 0.4383, 0.8225], ["O", 0.6748, 0.7458, 0.7202], ["O", 0.8404, 0.1805, 0.6572], ["Hf", 0.7118, 0.9278, 0.7462], ["O", 0.2553, 0.7438, 0.8243], ["Hf", 0.191, 0.6702, 0.6872], ["O", 0.8131, 0.3136, 0.7078], ["O", 0.9956, 0.5247, 0.6557], ["O", 0.6861, 0.8505, 0.9604], ["O", 0.1172, 0.575, 0.7685], ["O", 0.9564, 0.6826, 0.7969], ["Hf", 0.0535, 0.5735, 0.8156], ["O", 0.9564, 0.8277, 0.8447], ["Hf", 0.204, 0.3085, 0.8266], ["O", 0.9925, 0.9897, 0.6556], ["O", 0.3415, 0.7084, 0.7175], ["O", 0.1578, 0.1703, 0.7053], ["O", 0.1845, 0.8367, 0.963], ["Hf", 0.8078, 0.7325, 0.8089], ["O", 0.8304, 0.4979, 0.9087], ["O", 0.9998, 0.8343, 0.902], ["O", 0.7388, 0.8656, 0.8302], ["O", 0.2779, 0.0302, 0.8466], ["Hf", 0.3555, 0.9544, 0.8134], ["Hf", 0.6611, 0.1125, 0.6892], ["O", 0.4939, 0.343, 0.9112], ["Hf", 0.6721, 0.0169, 0.9347], ["O", 0.9969, 0.9876, 0.9631], ["Hf", 0.0038, 0.4815, 0.9191], ["Hf", 0.6602, 0.4851, 0.9353], ["O", 0.333, 0.4897, 0.7579], ["O", 0.109, 0.4547, 0.7028], ["O", 0.9782, 0.8644, 0.7064], ["O", 0.3183, 0.8649, 0.7698], ["Hf", 0.3156, 0.8009, 0.9376], ["O", 0.4923, 0.4815, 0.656], ["Hf", 0.5469, 0.5608, 0.7446], ["Hf", 0.88, 0.0479, 0.8097], ["O", 0.183, 0.3282, 0.9618], ["Hf", 0.8587, 0.6513, 0.8751], ["O", 0.8244, 0.668, 0.6572], ["Hf", 0.3316, 0.6809, 0.7593], ["Hf", 0.8036, 0.8339, 0.6837], ["O", 0.6674, 0.4998, 0.7084], ["Hf", 0.1067, 0.9945, 0.8706], ["O", 0.3138, 0.668, 0.6548], ["O", 0.4839, 0.8991, 0.9069], ["O", 0.1513, 0.319, 0.6549], ["O", 0.4945, 0.4797, 0.962], ["O", 0.5011, 0.9868, 0.9628], ["O", 0.0389, 0.1274, 0.8514], ["O", 0.7165, 0.6657, 0.9073], ["O", 0.0245, 0.2601, 0.741], ["O", 0.8174, 0.0268, 0.7045], ["Hf", 0.0249, 0.245, 0.6904], ["O", 0.0407, 0.3393, 0.8976], ["O", 0.3293, 0.1634, 0.6567], ["O", 0.6635, 0.3382, 0.6571], ["O", 0.8576, 0.8916, 0.7759], ["O", 0.7308, 0.1728, 0.9019], ["O", 0.1738, 0.6617, 0.9086], ["O", 0.2022, 0.1381, 0.9031], ["O", 0.8275, 0.1774, 0.8371], ["Hf", 0.1602, 0.992, 0.6848], ["O", 0.6984, 0.5893, 0.8433], ["O", 0.3418, 0.6704, 0.9633], ["O", 0.8237, 0.9861, 0.9071], ["O", 0.5458, 0.7522, 0.7669], ["O", 0.0816, 0.1707, 0.792], ["O", 0.3925, 0.4298, 0.8485], ["O", 0.6383, 0.555, 0.7839], ["O", 0.4136, 0.3598, 0.7264], ["O", 0.334, 0.1601, 0.964], ["O", 0.6055, 0.2917, 0.8347], ["Hf", 0.8618, 0.845, 0.9338], ["O", 0.5222, 0.0105, 0.6561], ["Sr", 0.0574, 0.809, 0.7513], ["Hf", 0.4825, 0.3368, 0.6858], ["Hf", 0.4102, 0.0441, 0.7409], ["O", 0.1593, 0.8306, 0.6559], ["O", 0.8171, 0.1584, 0.963], ["O", 0.7485, 0.0708, 0.7811], ["Hf", 0.6943, 0.2049, 0.8065], ["Hf", 0.8309, 0.5024, 0.6853], ["O", 0.5124, 0.1759, 0.7049], ["O", 0.9554, 0.554, 0.8546], ["O", 0.8226, 0.6709, 0.9626]]}, "definitions": "The barrier for holes is the channel's valence edge less the insulator's, and that for electrons is the insulator's conduction edge less the channel's. By our own rule, the glass's valence edge passes over one filled level for every 20 anions, which in oxides usually puts it 0.2 to 0.7 eV under the highest, and with nitrogen can put it further. Its conduction edge passes over up to as many empty levels that are spread over fewer than ten atoms.", "run_times": ["r²SCAN and HSE06 on the channel's crystal (8 atoms): 8 s on 16 vCPUs (Intel Xeon).", "melt, quench and vibrations of the glass with PET-MAD, 6 runs (99 atoms): 795 to 2,281 s each on 4 vCPUs (AMD EPYC, Intel Xeon).", "r²SCAN relaxation of the glass in the DFT code, 6 runs (99 atoms): 167 to 501 s each on 16 vCPUs (AMD EPYC, Intel Xeon).", "levels of the glass in the DFT code, once with HSE06 and twice with dielectric-dependent PBE0, 6 runs (99 atoms): 521 to 1,054 s each on 16 vCPUs (AMD EPYC).", "melt and quench of the insulator on the channel with PET-MAD, 10 runs (273 atoms): 629 to 1,533 s each on 16 vCPUs (AMD EPYC, Intel Xeon).", "r²SCAN relaxation of the stack in the DFT code, 10 runs (369 atoms): 225 to 773 s each on 16 vCPUs (AMD EPYC)."]}